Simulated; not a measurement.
{"formula": "CrMnAs2", "space_group": "P-3m1", "property": "band gap", "method": {"name": "HSE06, without phonons or spin–orbit coupling", "program": "dft", "known_error": "In our tests HSE06 closed several narrow gaps, of up to 0.3 eV, and an optical one of 0.75 eV. A zero can also be false where the real crystal has a lower symmetry."}, "notes": ["The run keeps the crystal's symmetry, so it could miss a gap that needs orbitals or charges to order.", "The remaining notes are on the crystal's structure and ground state.", "r²SCAN puts the magnetic metals Cr, Fe and Co too low in energy beside many of their compounds, so one that has been made can seem unstable, most of all where that element is among its competing phases.", "r²SCAN can give a metal moments that are too large, or that the real one lacks, and can choose the wrong order."], "structure": {"cell": {"a": 3.689, "c": 5.905}, "sites": [["Cr", "1a", 0, 0, 0], ["Mn", "1b", 0, 0, 0.5], ["As", "2d", "1/3", "2/3", 0.2465]], "relaxed_in": "r²SCAN", "starting_structure": "a calculated one from the Open Quantum Materials Database"}, "values": {"band_gap_eV": 0.0}, "ground_state": {"method": "r²SCAN", "program": "dft", "energy_above_hull_meV_per_atom": 8, "band_gap_eV": 0.0, "magnetic_order": "ferromagnetic"}, "notes_on_the_results": {"notes": ["Neither spin has a gap at the Fermi level in HSE06.", "The remaining notes are on the crystal's structure and ground state.", "The crystal's relaxation began in space group P2_1/m with 8 atoms in the primitive cell, and ended within 0.03 Å of the higher symmetry of space group P-3m1.", "The crystal lies 8 meV per atom above another structure of this formula, one from OQMD in space group Pnnm."]}, "run_times": {"this_property": ["HSE06 single point with band energies (4 atoms, 243 k-points, bands at 10 k-points, spin-polarised): 27 s on 16 vCPUs (AMD EPYC).", "HSE06 single point (4 atoms, 243 k-points, spin-polarised): 22 s on 16 vCPUs (AMD EPYC).", "Together these used 13 vCPU-minutes."]}}